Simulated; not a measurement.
{"formula": "Mg2MnAu8", "space_group": "C2/m", "property": "Bader charges", "method": {"name": "r²SCAN, with Bader's analysis of the density", "program": "our DFT code", "known_error": "In our tests on over 100 crystals, our DFT code's and VASP's mean charges of an element differed by 0.01 e in the median, and by about 0.3 e at most, in perchlorates, where our DFT code's match a calculation with all the electrons."}, "notes": ["Sites are numbered by element in the order of the structure's list, and are given only where an element's atoms differ by 0.05 e or more.", "A Bader charge is not an oxidation state: in a salt it's usually smaller, and in an alloy it also counts how the atoms share the space.", "Our own script averages the atoms' charges, and gives any maximum of the density on a bond between two like atoms of a non-metal or metalloid to those atoms.", "Electrons between the atoms, as in an electride, count as an atom's unless the density has a maximum there.", "The values leave out spin–orbit coupling.", "The remaining notes are on the crystal's structure and ground state.", "r²SCAN can give a metal moments that are too large, or that the real one lacks, and can choose the wrong order."], "caution": "The crystal's structure or ground state is in some doubt; see the notes after the results.", "values": {"mean_charges_e": {"Mg": 1.64, "Mn": 1.08, "Au": -0.54}, "charges_of_unlike_sites_e": {"Au1": -0.65, "Au2": -0.54, "Au3": -0.62, "Au4": -0.35}, "mean_basin_volumes_Å3": {"Mg": 5.5, "Mn": 11.2, "Au": 20.9}}, "structure": {"cell": {"a": 14.681, "b": 4.109, "c": 6.571, "beta": 107.03}, "sites": [["Mg", "4i", 0.2792, 0, 0.3467], ["Mn", "2a", 0, 0, 0], ["Au", "4i", 0.099, 0, 0.4477], ["Au", "4i", 0.1773, 0, 0.9086], ["Au", "4i", 0.3582, 0, 0.8098], ["Au", "4i", 0.4592, 0, 0.2693]], "relaxed_in": "r²SCAN", "starting_structure": "a calculated one from the Alexandria database"}, "ground_state": {"method": "r²SCAN", "program": "our DFT code", "energy_above_hull_meV_per_atom": 31, "magnetic_order": "ferromagnetic", "kind_of_order_is_decided_in_this_method": false}, "notes_on_the_results": {"notes": ["The remaining notes are on the crystal's structure and ground state.", "The crystal's relaxation began in space group Immm with 11 atoms in the primitive cell, and didn't keep that symmetry.", "The magnetic order is undecided, since an order that lay near or below parallel spins in rougher runs has no final run on this structure."]}, "run_times": {"this_property": ["Our DFT code, r²SCAN single point with Bader charges (22 atoms, 288 k-points, spin-polarised): 4.0 min on 16 vCPUs (Intel Xeon)."]}}